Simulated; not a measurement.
{"material": "amorphous SiO₂/largely crystalline HfO₂ with an oxide layer of 50% Ca and 50% Na", "family": "dipole layers between amorphous silica and largely crystalline hafnia", "design": {"dopant": "Na", "codopant": "Ca", "share": 50}, "added_cations_1e14_per_cm2": {"Ca": 3.63, "Na": 3.63}, "method": "Learned potentials made this structure. NEP89 quenched the two films, and PET-MAD relaxed them, and then, with every mass set to 25 u, melted the middle of the stack at 5000 K, held it at 3200 K for 4.5 ps, cooled it to 1400 K in 9 ps and then to 100 K, and relaxed it. r²SCAN at 500 eV (PAW, Γ point, dipole correction) then relaxed it for up to 12 steps, towards 0.12 eV/Å. Atoms tagged 0 stayed where the potentials put them, and those tagged 2 moved as one body. The undoped stacks' and crystalline oxides' values were calculated beforehand in the DFT code, with the same PAW files. A threshold shift is the vacuum step of a blank, which is the same stack with a layer of HfO₂, less this stack's.", "check_against_measurements": "This method missed its check: for six elements, differences between mean shifts were 0.32 V off, where 0.25 was allowed and predicting no change gives 0.44. That supports a large change's direction, and not its size. The other quantities are unchecked. No measured shift was compared for Ca. No measured shift was compared for Na.", "limits": "There is no silicon channel, gate metal or fixed charge, and the layer was put at the interface by hand. The potentials have no explicit long-range electrostatics. PET-MAD's energies favour large dipoles more than r²SCAN's do, so it probably exaggerates differences between layers. The slab's free faces can set its gap. The melt's height is fixed by an assumed volume for each oxide, which the added thickness mostly repeats.", "note": "This is one small glass. Its step scatters from glass to glass by 0.6 to 1.2 V, depending on the layer, so only the mean of many is a prediction. A state's shares are as the DFT code divides it among the atoms, and another division would give other shares.", "zero_of_the_shifts": "The blank only adds HfO₂ to HfO₂, which should shift nothing, yet its vacuum step lies 0.26 ± 0.05 V from that of the stack with no layer, for an unknown cause. So the zero of these shifts is unsure by about that much, and those from the blank were mostly more negative than the measured ones.", "threshold_shift_of_all_cells_V": {"mean": -1.185, "standard_error": 0.087, "cells": 128, "mean_from_the_stack_with_no_layer": -0.92}, "r2SCAN": {"vacuum_step_hafnia_less_silica_eV": -0.297, "slab_gap_eV": 3.934, "highest_filled_state_shares": {"O": 0.94, "Si": 0.04, "Hf": 0.0, "Ca": 0.0, "Na": 0.01}, "lowest_empty_state_shares": {"O": 0.66, "Si": 0.28, "Hf": 0.01, "Ca": 0.01, "Na": 0.04}, "threshold_shift_V": -1.525, "largest_force_left_eV_per_angstrom": 0.099, "dopants": {"Ca": {"effective_coordination_number": 5.05, "oxygen_bond_angstrom": 2.341, "share_of_its_oxygens_on_Si": 0.33, "share_of_its_oxygens_on_Hf": 0.87}, "Na": {"effective_coordination_number": 4.24, "oxygen_bond_angstrom": 2.435, "share_of_its_oxygens_on_Si": 0.85, "share_of_its_oxygens_on_Hf": 0.31}}, "Si_O_Si_bridges": 43, "oxygens_on_one_Si": 10, "O_O_bonds": 0}, "structure_from_the_learned_potentials": {"cell_angstrom": [10.5, 10.5, 28.0], "elements": "O O Si O O O O O O Si Si Si Si O O Si O Si O O O Si Si O O Si O O Si O O O O Si O Si Si O O Si O O O O O O O O Si O O O Si O O O O Si Si Si Si O Si Si O O O O O Si O O Hf O O Hf O Hf Hf O O O Hf Hf O O Hf O Hf O Hf O O O Hf O Hf O O O O O Hf O O O O O O O O O O O O O O O O Hf O O Hf Hf O O O Hf O O Hf Hf O O O Hf O O Hf Hf O Hf Hf Hf Ca Na O O Ca O O Ca O Na Na Na O Ca", "tags": "11001001010010001110111011101010100111100110100101100101011000010011101021212121212121112222221211111221222211121111211111121122221122221221212211111111111111", "positions_angstrom": [[2.401, 4.557, 12.092], [4.237, 8.578, 9.685], [0.344, 5.976, 6.003], [9.718, 9.804, 5.192], [2.358, 6.72, 10.383], [4.152, 6.838, 7.69], [7.251, 0.693, 5.076], [9.205, 3.771, 10.521], [0.529, 8.757, 7.31], [8.472, 10.115, 10.387], [0.458, 9.596, 8.682], [3.5, 6.407, 6.263], [5.876, 5.483, 12.228], [6.832, 5.11, 6.553], [0.654, 3.058, 7.735], [5.507, 4.121, 6.422], [7.068, 10.417, 9.545], [8.102, 7.566, 12.186], [7.944, 5.489, 8.972], [6.113, 8.684, 7.696], [2.935, 2.079, 8.535], [4.118, 3.084, 9.146], [8.295, 5.128, 10.519], [4.323, 5.068, 5.806], [9.224, 5.747, 15.064], [8.802, 7.337, 15.07], [5.496, 4.529, 13.445], [5.189, 3.599, 7.93], [1.341, 2.014, 8.728], [5.562, 2.706, 5.55], [6.916, 4.67, 11.225], [8.28, 10.356, 7.279], [8.936, 0.627, 14.057], [6.818, 10.139, 7.963], [4.544, 0.043, 5.16], [3.095, 5.351, 10.94], [8.333, 4.425, 15.483], [6.68, 6.891, 12.568], [9.573, 9.357, 9.501], [5.759, 1.071, 5.713], [3.595, 9.379, 7.31], [4.585, 5.941, 11.387], [8.557, 3.395, 14.247], [9.48, 6.137, 6.933], [3.345, 4.433, 9.597], [8.721, 3.647, 7.283], [3.735, 7.748, 5.301], [1.649, 9.144, 9.676], [0.486, 8.895, 5.676], [0.862, 2.271, 10.258], [8.87, 6.473, 11.227], [1.92, 6.02, 6.481], [4.563, 8.34, 8.114], [8.954, 1.126, 10.777], [1.916, 9.595, 5.232], [4.891, 2.306, 10.3], [0.292, 7.362, 5.107], [2.773, 8.267, 10.461], [9.567, 2.106, 14.064], [8.717, 0.44, 5.808], [3.476, 9.358, 5.682], [0.119, 4.393, 5.524], [10.071, 3.192, 6.519], [9.969, 2.422, 11.057], [9.642, 1.796, 5.806], [0.574, 0.648, 8.306], [3.004, 8.798, 11.95], [6.432, 2.099, 15.443], [10.289, 2.469, 12.61], [8.234, 5.179, 7.42], [7.969, 9.052, 11.498], [5.866, 0.78, 7.309], [6.632, 5.91, 21.397], [5.208, 0.121, 17.06], [4.883, 7.024, 21.106], [6.494, 6.727, 17.33], [6.631, 4.537, 22.869], [4.732, 4.174, 18.767], [1.384, 3.247, 22.497], [6.938, 8.439, 18.467], [3.134, 4.538, 22.868], [6.593, 0.422, 19.278], [8.383, 8.497, 22.493], [3.656, 8.844, 13.861], [1.386, 9.752, 20.911], [4.824, 2.812, 17.243], [8.468, 4.443, 18.759], [4.709, 5.329, 16.975], [3.132, 5.91, 21.395], [3.132, 9.787, 22.869], [10.133, 0.664, 21.393], [10.133, 4.54, 22.87], [3.133, 2.097, 22.924], [6.633, 7.346, 22.922], [1.28, 9.766, 18.734], [1.384, 4.501, 20.913], [10.422, 6.944, 17.615], [2.956, 3.114, 18.861], [1.378, 5.481, 17.126], [10.268, 5.788, 19.319], [3.373, 7.304, 15.164], [8.381, 4.502, 20.914], [8.383, 3.246, 22.497], [9.971, 8.531, 18.718], [10.133, 2.098, 22.921], [3.132, 7.346, 22.92], [4.883, 1.775, 21.107], [10.133, 7.349, 22.921], [0.273, 2.107, 15.131], [8.492, 6.184, 17.61], [6.474, 5.668, 19.134], [8.381, 9.751, 20.909], [10.205, 3.321, 18.891], [10.117, 0.469, 19.298], [3.525, 2.944, 14.791], [3.195, 10.401, 19.159], [8.382, 7.026, 21.106], [4.661, 7.832, 17.735], [6.815, 3.178, 18.793], [6.52, 1.679, 17.433], [1.23, 0.301, 17.093], [8.206, 0.446, 17.143], [1.444, 4.33, 18.88], [6.632, 0.661, 21.397], [3.182, 5.681, 19.199], [1.776, 8.008, 17.808], [10.132, 9.79, 22.863], [1.384, 8.497, 22.493], [4.882, 9.748, 20.912], [1.384, 1.778, 21.106], [8.392, 9.786, 18.801], [3.135, 6.704, 17.014], [4.884, 4.499, 20.911], [6.634, 2.096, 22.923], [6.634, 9.788, 22.868], [4.883, 8.494, 22.496], [2.57, 10.203, 14.621], [8.383, 1.777, 21.106], [3.132, 0.661, 21.397], [5.204, 3.707, 15.335], [1.382, 7.026, 21.105], [5.035, 9.554, 18.721], [10.132, 5.912, 21.397], [4.884, 3.246, 22.495], [7.007, 10.274, 14.919], [1.566, 3.875, 14.032], [8.725, 3.614, 16.833], [5.341, 9.706, 13.594], [0.411, 10.13, 15.053], [6.864, 5.037, 15.805], [10.012, 8.06, 15.882], [3.206, 1.225, 16.26], [8.934, 7.884, 13.532], [6.964, 2.618, 9.549], [3.91, 2.89, 12.461], [5.125, 10.33, 11.229], [7.366, 7.786, 15.68], [10.083, 1.817, 17.293]]}, "structure_after_r2SCAN": {"cell_angstrom": [10.5, 10.5, 28.0], "elements": "O O Si O O O O O O Si Si Si Si O O Si O Si O O O Si Si O O Si O O Si O O O O Si O Si Si O O Si O O O O O O O O Si O O O Si O O O O Si Si Si Si O Si Si O O O O O Si O O Hf O O Hf O Hf Hf O O O Hf Hf O O Hf O Hf O Hf O O O Hf O Hf O O O O O Hf O O O O O O O O O O O O O O O O Hf O O Hf Hf O O O Hf O O Hf Hf O O O Hf O O Hf Hf O Hf Hf Hf Ca Na O O Ca O O Ca O Na Na Na O Ca", "tags": "11001001010010001110111011101010100111100110100101100101011000010011101021212121212121112222221211111221222211121111211111121122221122221221212211111111111111", "positions_angstrom": [[2.516, 4.633, 12.107], [4.252, 8.616, 9.676], [0.344, 5.976, 6.003], [9.718, 9.804, 5.192], [2.403, 6.785, 10.421], [4.152, 6.838, 7.69], [7.251, 0.693, 5.076], [9.241, 3.862, 10.422], [0.529, 8.757, 7.31], [8.485, 10.2, 10.361], [0.458, 9.596, 8.682], [3.5, 6.407, 6.263], [5.944, 5.62, 12.192], [6.832, 5.11, 6.553], [0.654, 3.058, 7.735], [5.507, 4.121, 6.422], [7.066, 10.46, 9.534], [8.178, 7.678, 12.153], [7.927, 5.55, 8.951], [6.113, 8.684, 7.696], [2.942, 2.095, 8.538], [4.114, 3.116, 9.149], [8.34, 5.222, 10.49], [4.323, 5.068, 5.806], [9.426, 6.02, 15.11], [9.02, 7.616, 15.032], [5.55, 4.745, 13.45], [5.189, 3.599, 7.93], [1.348, 2.014, 8.724], [5.562, 2.706, 5.55], [6.998, 4.754, 11.251], [8.28, 10.356, 7.279], [8.959, 0.931, 14.086], [6.818, 10.139, 7.963], [4.544, 0.043, 5.16], [3.168, 5.409, 10.919], [8.445, 4.75, 15.475], [6.738, 7.033, 12.516], [9.562, 9.398, 9.484], [5.759, 1.071, 5.713], [3.595, 9.379, 7.31], [4.682, 5.994, 11.273], [8.641, 3.738, 14.217], [9.48, 6.137, 6.933], [3.342, 4.478, 9.57], [8.721, 3.647, 7.283], [3.735, 7.748, 5.301], [1.647, 9.165, 9.683], [0.486, 8.895, 5.676], [0.879, 2.302, 10.249], [8.917, 6.583, 11.166], [1.92, 6.02, 6.481], [4.563, 8.34, 8.114], [8.953, 1.226, 10.718], [1.916, 9.595, 5.232], [4.882, 2.36, 10.321], [0.292, 7.362, 5.107], [2.803, 8.338, 10.479], [9.588, 2.406, 14.042], [8.717, 0.44, 5.808], [3.476, 9.358, 5.682], [0.119, 4.393, 5.524], [10.071, 3.192, 6.519], [9.977, 2.519, 11.008], [9.642, 1.796, 5.806], [0.574, 0.648, 8.306], [3.061, 8.941, 11.937], [6.546, 2.518, 15.427], [10.26, 2.655, 12.552], [8.234, 5.179, 7.42], [8.009, 9.172, 11.503], [5.866, 0.78, 7.309], [6.912, 6.426, 21.39], [5.572, 0.526, 17.019], [5.163, 7.539, 21.099], [6.741, 7.183, 17.329], [6.911, 5.053, 22.862], [4.998, 4.611, 18.802], [1.665, 3.762, 22.49], [7.23, 8.903, 18.436], [3.414, 5.053, 22.861], [6.867, 0.916, 19.26], [8.664, 9.012, 22.486], [3.749, 9.148, 13.832], [1.666, 10.268, 20.903], [5.066, 3.194, 17.332], [8.702, 4.903, 18.767], [4.923, 5.73, 17.013], [3.412, 6.426, 21.388], [3.413, 10.303, 22.862], [10.413, 1.179, 21.386], [10.413, 5.056, 22.863], [3.414, 2.612, 22.917], [6.914, 7.862, 22.915], [1.544, 10.231, 18.719], [1.665, 5.017, 20.906], [10.677, 7.397, 17.584], [3.212, 3.604, 18.944], [1.638, 5.935, 17.118], [10.548, 6.3, 19.314], [3.612, 7.666, 15.186], [8.662, 5.017, 20.907], [8.664, 3.762, 22.49], [10.221, 9.022, 18.621], [10.413, 2.614, 22.914], [3.412, 7.862, 22.913], [5.163, 2.291, 21.1], [10.413, 7.865, 22.914], [0.327, 2.45, 15.068], [8.752, 6.582, 17.581], [6.749, 6.158, 19.129], [8.662, 10.267, 20.902], [10.46, 3.836, 18.828], [10.395, 0.956, 19.287], [3.614, 3.31, 14.944], [3.482, 10.846, 19.066], [8.663, 7.542, 21.098], [4.937, 8.287, 17.722], [7.041, 3.66, 18.857], [6.838, 2.183, 17.423], [1.466, 0.743, 17.068], [8.497, 0.909, 17.138], [1.71, 4.825, 18.889], [6.913, 1.176, 21.39], [3.438, 6.184, 19.201], [2.02, 8.472, 17.78], [10.412, 10.305, 22.856], [1.664, 9.012, 22.486], [5.163, 10.264, 20.905], [1.665, 2.294, 21.099], [8.664, 10.274, 18.798], [3.387, 7.143, 17.063], [5.164, 5.015, 20.904], [6.914, 2.612, 22.916], [6.914, 10.303, 22.861], [5.164, 9.01, 22.488], [2.688, 10.524, 14.592], [8.663, 2.293, 21.098], [3.413, 1.177, 21.39], [5.306, 4.11, 15.404], [1.663, 7.542, 21.098], [5.34, 10.017, 18.702], [10.412, 6.428, 21.39], [5.164, 3.761, 22.488], [7.037, 10.63, 14.961], [1.665, 4.188, 14.1], [8.75, 3.908, 16.848], [5.413, 10.039, 13.549], [0.539, 10.536, 15.086], [7.011, 5.442, 15.761], [10.251, 8.379, 15.772], [3.494, 1.514, 16.298], [9.08, 7.98, 13.443], [6.98, 2.679, 9.733], [3.993, 3.004, 12.612], [5.119, 10.529, 11.179], [7.609, 8.152, 15.644], [10.352, 2.282, 17.283]]}, "run_times": ["melt and quench of 2 cells with the learned potential PET-MAD, 64 runs (158 atoms): 2,185 to 5,118 s each on 4 vCPUs (AMD EPYC, Intel Xeon).", "r²SCAN relaxation, 128 runs (158 atoms): 114 to 1,376 s each on 16 vCPUs (AMD EPYC, Intel Xeon).", "HSE06 single point, 4 runs (158 atoms): 381 to 628 s each on 16 vCPUs (AMD EPYC)."]}